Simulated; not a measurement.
{"formula": "Ca2AuP", "space_group": "Fm-3m", "property": "refractive index and optical absorption", "method": {"name": "r²SCAN with spin–orbit coupling, by independent particles, with the shift that would give HSE06's gap without the coupling, and without excitons, local fields or phonons", "program": "dft", "known_error": "In our tests it missed 15 measured gaps of compounds of Tl, Pb or Bi by 0.4 eV on average, mostly too low, and eight refractive indices were 4% too high."}, "notes": ["Each transition is smeared by 0.1 eV, which limits how well an onset is placed.", "The remaining notes are on the crystal's structure and ground state.", "With spin–orbit coupling a gap in r²SCAN is usually too narrow, so it needn't be nearer the real one than the gap without."], "caution": "Some of these results are doubtful; see the notes after them.", "values": {"refractive_index_at_long_wavelengths": 5.72, "electronic_permittivity": 32.7, "refractive_index_at_589_nm": 3.22, "abbe_number": null, "onset_of_direct_absorption_at_1_per_μm_eV": 0.29, "onset_above_band_gap_eV": 0.1, "onset_of_direct_absorption_at_10_per_μm_eV": 0.81, "direct_absorption_at_589_nm_per_μm": 61, "efficiency_of_an_ideal_solar_cell_0.5_μm_thick_by_direct_absorption_percent": 1.3}, "structure": {"cell": {"a": 7.125}, "sites": [["Ca", "8c", 0.25, 0.25, 0.25], ["Au", "4a", 0, 0, 0], ["P", "4b", 0.5, 0.5, 0.5]], "relaxed_in": "r²SCAN", "starting_structure": "a calculated one from the Alexandria database"}, "ground_state": {"method": "r²SCAN", "program": "dft", "energy_above_hull_meV_per_atom": 89, "magnetic_order": "none"}, "notes_on_the_results": {"notes": ["Every transition is moved down by 0.11 eV, which without the coupling would make the least direct gap 0.62 eV, as in HSE06. The coupling narrows r²SCAN's least direct gap by 0.43 eV, to 0.30 eV, which the shift makes 0.19 eV. The band gap is taken as 0.19 eV too, since the change in r²SCAN's would leave the one in HSE06 at 0.37 eV, above that direct gap.", "Up to 7 eV, the mean ε₂, smoothed by 0.1 eV, has peaks of 48 at 1.1 eV and 7.8 at 6.3 eV.", "Light of 589 nm lies above the direct gap, so the index there is the real part of a complex one, which we haven't tested and which can change fast with the wavelength. The index doesn't rise from 656 nm to 486, where it is 3.34 and 2.60, so it has no Abbe number.", "Sunlight (AM1.5G) offers 69.0 mA/cm² above the band gap of 0.19 eV, of which a film 500 nm thick on a mirror, with no reflection at its front, absorbs 68.3. With only the radiative loss of a perfect absorber with that gap, a film's efficiency would be 1.3%.", "Without the coupling, by the same functional and shift, absorption would reach 1 per μm at 0.63 eV, which is 0.01 eV above its band gap of 0.62 eV; at 589 nm the absorption would be 39 per μm and the index 3.71; a film's efficiency would be 19.9%.", "The onsets share the error of HSE06's gap. In our tests on 27 semiconductors to which it gave under 1 eV, HSE06 missed the measured gap by 0.2 eV on average.", "HSE06's own gap with the coupling is 0.33 eV, where this spectrum takes 0.19.", "The remaining notes are on the crystal's structure and ground state.", "Another structure of this formula, one from Alexandria in space group P2_1/m, lies 68 meV per atom below the crystal.", "At its size, the gap in r²SCAN is typically 20 to 40% too narrow, by our tests, and can be under half the real one."]}, "run_times": {"this_property": ["r²SCAN single point (4 atoms, 5×5×5 k-mesh): 2 s on 4 vCPUs (AMD EPYC).", "HSE06 single point with band energies (4 atoms, 6×6×6 k-mesh, bands at 2 k-points): 12 s on 16 vCPUs (AMD EPYC).", "r²SCAN+SOC single point with band energies (4 atoms, 5×5×5 k-mesh, with a search for the band edges over many further k-points): 4 s on 4 vCPUs (AMD EPYC).", "r²SCAN+SOC single point with independent-particle optics (4 atoms, 7×7×7 k-mesh, 35×35×35 k-mesh for the optics, 100 bands): 89 s on 16 vCPUs (AMD EPYC).", "r²SCAN single point with independent-particle optics (4 atoms, 7×7×7 k-mesh, 35×35×35 k-mesh for the optics, 50 bands): 28 s on 16 vCPUs (Intel Xeon).", "r²SCAN single point with independent-particle optics (4 atoms, 6×6×6 k-mesh, 50 bands, k·p interpolation between the k-points): 8 s on 4 vCPUs (AMD EPYC).", "Together these used 35 vCPU-minutes."]}}